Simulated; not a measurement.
{"formula": "K2ZnSn2Se6", "space_group": "P4/ncc", "property": "relaxed structure and ground state", "method": {"name": "HSE06", "program": "VASP 6.6.1", "in_general": "The crystal is relaxed with density functional theory in VASP, a plane-wave PAW code, using HSE06, a hybrid functional with a quarter of exact exchange at short range, with spin. DFT starts from a learned potential's guess (PET-MAD or PET-OMat) where that lies near the starting structure, and from the starting structure too where the guess goes far. A few collinear magnetic orders are tried wherever a moment survives, and the relaxation keeps the starting symmetry unless such an order lowers it. All this is at 0 K, for perfectly ordered crystals, without zero-point energy, spin–orbit coupling, a Hubbard U or long-range dispersion forces. VASP gives the energies, forces and stresses, and our own optimiser moves the atoms and the cell, with the stress corrected for the finite cutoff."}, "structure": {"origin_choice": 2, "cell": {"a": 8.402, "c": 19.757}, "sites": [["K", "4c", 0.25, 0.25, 0.0319], ["K", "4c", 0.25, 0.25, 0.3239], ["Zn", "4b", 0.75, 0.25, 0], ["Sn", "8e", 0.75, 0.25, 0.1618], ["Se", "8f", 0.0901, 0.9099, 0.25], ["Se", "16g", 0.0763, 0.5985, 0.0816]], "relaxed_in": "HSE06", "starting_structure": "a measured one from the Crystallography Open Database", "before_relaxation": {"space_group": "P4/ncc", "origin_choice": 2, "cell": {"a": 8.151, "c": 19.57}, "sites": [["K", "4c", 0.25, 0.25, 0.0252], ["K", "4c", 0.25, 0.25, 0.3234], ["Zn", "4b", 0.75, 0.25, 0], ["Sn", "8e", 0.75, 0.25, 0.1617], ["Se", "8f", 0.0853, 0.9147, 0.25], ["Se", "16g", 0.0711, 0.5924, 0.0815]]}}, "values": {"volume_Å3_per_atom": 31.7, "density_g_per_cm3": 4.07, "formation_energy_eV_per_atom": -0.836, "magnetic_order": "none"}, "measured": ["Measured at an unlisted temperature: a = 8.151 Å and c = 19.570 Å (Zhou et al., Dalton Transactions, 2016; COD 7038846). The relaxed volume is 7.3% larger. In the measured cell, the relaxed fractional coordinates put every atom within 0.14 Å of its measured place."], "notes_on_the_results": {"notes": ["Relaxed K₂ZnSn₂Se₆: space group P4/ncc, 44 atoms in the primitive cell, 31.70 Å³ per atom, 4.07 g/cm³", "Neighbours: K1 has 8 Se (4 at 3.42 and 4 at 3.76 Å). K2 has 8 Se (4 at 3.48 and 4 at 3.55 Å). Zn has 4 Se at 2.52 Å [ZnSe₄ tetrahedron, angles 100 to 114°]. Sn has 4 Se (2 at 2.50 and 2 at 2.58 Å) [SnSe₄ tetrahedron, angles 95 to 118°]. Se1 has 2 Sn at 2.58 Å (85° apart) and 2 K at 3.48 Å. Se2 has 1 Sn at 2.50 Å, 1 Zn at 2.52 Å (Sn–Se–Zn 79°) and 3 K (1 at 3.42, 1 at 3.55 and 1 at 3.76 Å). The shortest Zn–Sn distance is 3.20 Å and Sn–Sn 3.49 Å.", "Formation energy: −0.836 eV per atom, from bcc K (space group Im-3m), hcp Zn (space group P6_3/mmc), grey Sn (space group Fd-3m) and trigonal Se (space group P3_121).", "Magnetism: no moments.", "r²SCAN had relaxed the crystal to 30.76 Å³ per atom.", "Band gap (HSE06): no result, since the search for the band edges couldn't be completed."]}, "run_times": {"this_calculation": ["The learned potential PET-MAD, first guess at the structure, which DFT may not use (44 atoms): 12 s on 4 vCPUs (Intel Xeon).", "The learned potential PET-OMat, finite-difference Hessian to precondition DFT's relaxation, 2 runs (44 atoms): 9 to 12 s each on 4 vCPUs (AMD EPYC).", "Our DFT code, r²SCAN relaxation (44 atoms, 16 k-points, 6 steps): 26 s on 16 vCPUs (AMD EPYC).", "Our DFT code, r²SCAN relaxation (44 atoms, 2 k-points, 6 steps): 34 s on 4 vCPUs (AMD EPYC)."]}}